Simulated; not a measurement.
{"formula": "Sr2GeO4", "space_group": "Pna2_1", "property": "relaxed structure and formation energy", "method": {"name": "r²SCAN", "program": "dft", "known_error": "On oxides and halides in our tests, it missed measured formation enthalpies by 0.07 eV per atom and volumes by 1% on average. Its competing phases and elements may have used any of our builds. Put on one zero, their energies agreed within 0.13 meV per atom in nine of ten, but about one magnetic run in fifty ended in another state."}, "notes": ["A learned potential took the relaxation's first steps, and DFT finished it. No distortion of lower symmetry was looked for, except any that an order of spins or orbitals brings, so the crystal may be unstable against one.", "The hull is built from a list of measured and predicted phases of these elements, in the same method. Most of those were relaxed by a learned potential and then loosely by DFT, which in a few left the potential's cell as it was.", "A label such as Sr1 counts that element's sites, in the structure's order.", "The formation energy is relative to fcc Sr (ferromagnetic in r²SCAN, unlike the real metal; the moments lower that metal by about 8 meV per Sr atom), diamond Ge and O₂ molecules.", "The gap in r²SCAN is typically 20 to 30% too narrow, by our tests."], "caution": "Some of these results are doubtful; see the notes after them.", "values": {"formation_energy_eV_per_atom": -2.746, "energy_above_hull_meV_per_atom": 0, "cohesive_energy_eV_per_atom": 5.44, "band_gap_eV": 4.45, "gap_is_direct": true, "least_direct_gap_eV": 4.45, "density_g_per_cm3": 4.96, "volume_Å3_per_atom": 14.92, "magnetic_order": "none", "dimensions_of_bonding": 3, "is_polar": true, "nearest_neighbours_Å": {"Ge–O": 1.74, "Sr–O": 2.42}, "neighbours": {"Sr1": "10 O (6 at 2.42 to 2.78 and 4 at 3.15 to 3.51 Å) and 4 Ge at 3.15 to 3.47 Å [1 more O at 3.85 Å]", "Sr2 and Sr3": "8 O at 2.45 to 2.94 Å", "Sr4": "6 O at 2.42 to 2.94 Å [2 more O at 3.32 to 3.36 Å]", "Ge1 and Ge2": "4 O at 1.74 to 1.78 Å [GeO₄ tetrahedron, angles 102 to 118°]", "O1": "1 Ge at 1.75 Å and 4 Sr (3 at 2.53 to 2.62 and 1 at 3.15 Å)", "O2 and O3": "1 Ge at 1.77 Å and 5 Sr (4 at 2.53 to 2.94 and 1 at 3.31 to 3.44 Å)", "O4, O5 and O8": "1 Ge at 1.74 to 1.76 Å and 3 Sr at 2.42 to 2.82 Å", "O6 and O7": "1 Ge at 1.78 Å and 4 Sr at 2.45 to 2.94 Å"}, "shortest_distances_of_other_pairs_Å": {"Sr–Sr": 3.68}, "lowest_mixture_of_other_formulas": [{"formula": "Sr3GeO5", "space_group": "P4/ncc", "share_of_atoms": 0.643, "formation_energy_eV_per_atom": -2.791, "structure_is_from": "the Materials Project"}, {"formula": "SrGeO3", "space_group": "P-1", "share_of_atoms": 0.357, "formation_energy_eV_per_atom": -2.521, "structure_is_from": "the Materials Project"}], "energy_above_that_mixture_meV_per_atom": -51}, "structure": {"cell": {"a": 14.306, "b": 5.877, "c": 9.936}, "sites": [["Sr", "4a", 0.0442, 0.2237, 0], ["Sr", "4a", 0.1209, 0.203, 0.3672], ["Sr", "4a", 0.1286, 0.728, 0.7721], ["Sr", "4a", 0.2035, 0.7088, 0.142], ["Ge", "4a", 0.0207, 0.2723, 0.6536], ["Ge", "4a", 0.2355, 0.7188, 0.486], ["O", "4a", 0.005, 0.0458, 0.7651], ["O", "4a", 0.0301, 0.4782, 0.2221], ["O", "4a", 0.0433, 0.7865, 0.0051], ["O", "4a", 0.1232, 0.82, 0.5186], ["O", "4a", 0.1364, 0.3313, 0.6134], ["O", "4a", 0.2025, 0.1444, 0.135], ["O", "4a", 0.2038, 0.4652, 0.9305], ["O", "4a", 0.2478, 0.5074, 0.3624]], "relaxed_in": "r²SCAN", "before_relaxation": {"source": "a calculated one from the Materials Project", "space_group": "Pna2_1", "cell": {"a": 14.294, "b": 5.871, "c": 9.93}, "sites": [["Sr", "4a", 0.0442, 0.2256, 0], ["Sr", "4a", 0.1211, 0.2033, 0.3673], ["Sr", "4a", 0.1287, 0.7291, 0.7723], ["Sr", "4a", 0.2026, 0.7094, 0.1425], ["Ge", "4a", 0.0211, 0.2717, 0.6536], ["Ge", "4a", 0.2356, 0.72, 0.4861], ["O", "4a", 0.005, 0.0453, 0.7656], ["O", "4a", 0.0299, 0.4783, 0.2226], ["O", "4a", 0.0433, 0.7864, 0.005], ["O", "4a", 0.1231, 0.8216, 0.519], ["O", "4a", 0.1371, 0.3321, 0.6134], ["O", "4a", 0.202, 0.1454, 0.1353], ["O", "4a", 0.2037, 0.4668, 0.9305], ["O", "4a", 0.2478, 0.5081, 0.3622]]}}, "notes_on_the_results": {"notes": ["Through its 6 to 10 O, each Sr shares faces with 1 to 6 Sr and 0 to 1 Ge, edges with 2 to 5 Sr and 1 to 3 Ge, and corners with 5 to 11 Sr and 1 to 4 Ge. Through its 4 O, Ge1 shares edges with 6 Sr, and corners with 5 Sr. Through its 4 O, Ge2 shares a face with 1 Sr, edges with 2 Sr, and corners with 8 Sr.", "Another structure of this formula, one from the Materials Project in space group P2_1/c, lies 1 meV per atom above the crystal, which counts as a tie, and has nearly the same volume.", "The relaxed crystal is itself among the listed phases, one from the Materials Project, and the Materials Project or the COD lists a sample in its space group.", "No moments survive from a start with parallel spins.", "The band gap is direct, at Γ."]}, "run_times": {"relaxation_and_ground_state": ["The learned potential PET-MAD, first guess at the structure, which DFT may not use (56 atoms): 18 s on 4 vCPUs (AMD EPYC).", "r²SCAN single point, 2 runs (56 atoms): 35 s (12 k-points, spin-polarised) and 41 s (48 k-points) on 16 vCPUs (AMD EPYC).", "r²SCAN relaxation (56 atoms, 12 k-points, 4 steps): 21 s on 16 vCPUs (AMD EPYC).", "r²SCAN single point with band energies, 2 runs (56 atoms, 12 k-points): 24 s (bands at 4 k-points) and 57 s (bands at 39 k-points) on 16 vCPUs (AMD EPYC).", "Together these used 49 vCPU-minutes."]}}